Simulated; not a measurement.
{"formula": "Ni6S5", "space_group": "Cmc2_1", "property": "orbital make-up of the electronic states", "method": {"name": "r²SCAN, with Löwdin's projections of the states", "program": "our DFT code", "known_error": "In our tests on 61 crystals, our DFT code and VASP agreed within 0.05 eV on a centre and 1 point on a share nine times in ten, but another choice of orbitals often changes a share by 10 to 60% of itself, and typically moves a centre by 0.1 eV, or by 0.3 for an early metal's d and 0.7 for a metal's p."}, "notes": ["Our DFT code projects the states on free atoms' orbitals, made orthogonal by Löwdin's method, and our own script averages over energy, so counts and shares are approximate.", "A shell's centre is the mean energy of the middle 80% of its filled states, over all its element's atoms, and its marks are the means around their 10% and 90% points. Its count includes its share of the bonds, so a formally empty shell has one too.", "Energies are from the Fermi level, and states are counted down to −12 eV, or −17 for S 3p. A shell may have gaps between its marks, so its centre is a mean and needn't be a level. Weight in a distant band can pull a mark far out, and the centre too.", "Densities of states are of both spins, and are converged to about 5%, except beside narrow peaks and in dips. Those at the Fermi level are averaged over about 0.1 eV, so beside a steep edge they take in its tail.", "The rest of the states lies in shells that aren't named, such as most elements' outer s, or in no orbital, as between the atoms. Most metals' empty p shells aren't projected on, so their neighbours' counts and shares take in part of that weight.", "The remaining notes are on the crystal's structure and ground state.", "r²SCAN can give a metal moments that are too large, or that the real one lacks, and can choose the wrong order."], "values": {"filled_shells": {"Ni 3d": {"electrons_per_atom": 8.7, "centre_eV": -2.31, "lower_mark_eV": -4.8, "upper_mark_eV": -0.9}, "S 3p": {"electrons_per_atom": 4.6, "centre_eV": -4.99, "lower_mark_eV": -7.3, "upper_mark_eV": -1.3}}, "states_at_the_fermi_level_per_eV_per_atom": 0.48, "mean_states_per_eV_per_atom_in_ranges_from_the_fermi_level": {"−1.5 to 0 eV": 0.98, "−0.3 to 0 eV": 0.55, "0 to 0.3 eV": 0.52, "0 to 1.5 eV": 0.57}, "shares_at_the_fermi_level_percent": {"Ni 3d": 61, "S 3p": 32, "the rest": 6}, "states_at_the_fermi_level_per_eV_per_atom_of_its_element": {"Ni 3d": 0.54, "S 3p": 0.34}}, "structure": {"cell": {"a": 3.303, "b": 11.587, "c": 16.23}, "sites": [["Ni", "4a", 0, 0.0214, 0], ["Ni", "4a", 0, 0.1785, 0.1022], ["Ni", "4a", 0, 0.1816, 0.5362], ["Ni", "4a", 0, 0.3608, 0.8156], ["Ni", "4a", 0, 0.4323, 0.3856], ["Ni", "4a", 0, 0.4472, 0.2361], ["S", "4a", 0, 0.0909, 0.219], ["S", "4a", 0, 0.1107, 0.4093], ["S", "4a", 0, 0.1593, 0.8104], ["S", "4a", 0, 0.3629, 0.1158], ["S", "4a", 0, 0.3646, 0.5132]], "relaxed_in": "r²SCAN", "starting_structure": "a calculated one from the Alexandria database"}, "ground_state": {"method": "r²SCAN", "program": "our DFT code", "energy_above_hull_meV_per_atom": 64, "magnetic_order": "antiferromagnetic"}, "notes_on_the_results": {"notes": ["Within 1.5 eV of the Fermi level the density of states, per eV and atom and averaged over about 0.1 eV, is highest (1.76) at the lower end of that range. Within 1.5 eV of the Fermi level it is lowest (0.22) at the upper end of that range."]}, "run_times": {"this_property": ["Our DFT code, r²SCAN single point with density of states (44 atoms, 108 k-points, 528-point k-mesh for the density of states, spin-polarised): 38 min on 16 vCPUs (Intel Xeon)."]}}